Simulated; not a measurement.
{"formula": "MgAl2SiN4", "space_group": "I-42m", "property": "point defect", "of": {"defect": "Mg on Al's site"}, "method": {"name": "r²SCAN supercell at one k-point, searched from several starting structures in PBEsol, corrected for its size, and set against HSE06's band edges", "program": "VASP 6.6.1, with our DFT code for the band edges and the permittivity, and pydefect 0.10.1 for the correction", "known_error": "This sort of defect wasn't checked systematically, but donors' levels deeper than 0.1 eV were 0.4 eV from measured ones on average, and anion vacancies' 0.6 eV, and localised holes were up to 0.8 eV too deep; formation energies were 0.5 eV off for Schottky and Frenkel pairs, nearly all in halides, and a like calculation of neutral oxygen vacancies was 0.8 eV off."}, "notes": ["Charges from +3 to −1 were calculated, in a supercell of 80 atoms whose images lie 9.5 Å apart. There, at one mean-value k-point, away from Γ, VASP relaxed 19 defect structures with PBEsol, and then, with r²SCAN, the best at each charge that the defect held. A relaxation stops, often at its first step in the second functional, once it is predicted to gain under 4 meV more in the first or 8 meV in the second, and that gain is counted. One that runs out of steps may have up to 50 meV left. The size correction (after Kumagai and Oba) uses a static permittivity of 7.8 to 8.6 by axis.", "Aligned by the mean electrostatic potential, HSE06's valence-band top lies 0.69 eV below r²SCAN's, and its conduction-band bottom 0.01 eV below r²SCAN's, whose gap is 3.80 eV with the supercell's settings. Unless it is said below, a deep level stays put while those edges move, so its depth changes by that edge's shift.", "The remaining notes are on the crystal's structure and ground state.", "The gap in r²SCAN is typically 20 to 30% too narrow, by our tests."], "caution": "Some of these results are doubtful; see the notes after them.", "values": {"host_band_gap_eV": 4.48, "stable_charges": [0, -1], "further_charges_may_be_stable": true, "transition_levels": [{"charges": "0/-1", "above_valence_band_eV": 1.14, "below_conduction_band_eV": 3.34, "kind": "hole localised at the defect"}], "formation_energy_with_fermi_level_at_valence_band_top_eV": {"0": 1.99, "-1": 3.13}, "formation_energy_with_fermi_level_in_mid_gap_eV": 0.89, "growth_for_these_energies": {"favours_the_defect": "most", "chemical_potentials_from_elements_at_0_K_eV": {"Mg": -0.85, "Al": -2.23}, "in_equilibrium_with": ["the phases into which the crystal would decompose, in its place", "N₂ gas at 1000 K and 1 bar", "solid AlN from the Materials Project", "solid Mg₃N₂ from the Materials Project"]}, "opposite_growth": {"chemical_potentials_from_elements_at_0_K_eV": {"Mg": -0.99, "Al": -1.02}, "in_equilibrium_with": ["the phases into which the crystal would decompose, in its place", "elemental Si", "solid AlN from the Materials Project", "solid MgSiN₂ from the Materials Project", "solid Si₃N₄ from the Materials Project"], "adds_to_formation_energy_eV": 1.35}, "unpaired_electrons": {"0": 1, "-1": 0}, "capture_of_a_carrier": {"charge_before": 0, "captures": "electron", "zero_phonon_line_eV": 3.35, "relaxation_energy_eV": 0.67, "mean_phonon_energy_meV": 81, "huang_rhys_factor": 8.2, "classical_barrier_to_nonradiative_capture_eV": 2.69, "emission_peak_if_radiative_eV": 2.68, "emission_width_at_300_K_eV": 0.57}}, "structure": {"cell": {"a": 4.466, "c": 8.417}, "sites": [["Mg", "2a", 0, 0, 0], ["Al", "4d", 0, 0.5, 0.25], ["Si", "2b", 0, 0, 0.5], ["N", "8i", 0.2211, 0.2211, 0.3737]], "relaxed_in": "r²SCAN", "starting_structure": "a calculated one from the Alexandria database"}, "ground_state": {"method": "r²SCAN", "program": "our DFT code", "energy_above_hull_meV_per_atom": 43, "magnetic_order": "none"}, "notes_on_the_results": {"notes": ["At the level (0/−1) the hole is localised on a single N (one with 1 Al, 2 Mg and 1 Si neighbours). Its energy is taken from the orbital that it empties, in the distorted cell with that orbital filled, since r²SCAN would spread it out, and moves with the valence-band top from r²SCAN to HSE06. It isn't known whether the defect can turn positive, since no starting structure put a second hole into the first one's distortion.", "At a charge of −1, it has 4 N at 2.04 Å, where Al had 4 N at 1.90 Å. At a charge of 0 the defect has the localised hole. 60% of its orbital is on one N, with 16% in all on two more N nearby. The first N's bond to Si, of 1.71 Å, lengthens by 0.05 Å, its bond to Al, of 1.85 Å, lengthens by 0.06 Å, and its 2 bonds to Mg, of 2.03 Å, lengthen by 0.10 Å.", "These energies put the crystal 43 meV per atom above its competing phases of other formulas, so it is taken as level with them, which narrows the chemical potentials' range or fixes them.", "At a charge of 0 the defect can capture an electron from the conduction-band bottom, which frees 3.35 eV. The atoms then move, by 1.0 amu^½ Å in mass-weighted distance, and give 0.67 eV to phonons, so the emission peaks at 2.68 eV. Of that relaxation, 0.22 eV is the correction for the cell's size, mostly for the ions' polarisation beyond it. The motion and its forces are only those within the cell. By the forces that set off that motion, the phonons' mean energy is 81 meV, and so the Huang–Rhys factor is 8.2. That makes the band 0.55 eV wide at half its height in the cold, and 0.57 eV at 300 K. The two states' parabolas cross 2.7 eV up, which is the classical barrier to capture without light. Any error in HSE06's gap passes into these energies. Stiff modes rule the phonons' mean energy, so the Huang–Rhys factor is a lower bound. In our tests in GaN, this method's emission peaks were 0.15 to 0.9 eV too low.", "By this method a hole also traps itself in the perfect crystal, by 0.37 eV, so no more than the rest of its depth binds it to the defect.", "With the Fermi level at the valence-band top, the formation energy is 3.15 eV at a charge of +2. By these runs that charge is never stable, and in a larger cell the defect may not keep it.", "N₂ is taken as no richer than at 1000 K and 1 bar, and all else is at 0 K. With the Fermi level less than 1.35 eV below the conduction-band bottom its energy is below zero, so it would form until it had pushed the Fermi level back.", "Only the nearest neighbours are listed, so longer bonds may be left out. HSE06 often makes so wide a gap too narrow, by a few tenths of an eV or, in the widest, by over 2 eV, so levels may lie further from one edge or both than is given, and one just inside the true gap may be missed. The edges' error also passes into the formation energies of charged states, and of those with a shallow or localised carrier."]}, "run_times": {"this_property": ["Our DFT code, r²SCAN single point (8 atoms, 5×5×5 k-mesh): 6 s on 4 vCPUs (AMD EPYC).", "Our DFT code, HSE06 single point with band energies (8 atoms, 75 k-points, bands at 4 k-points): 20 s on 16 vCPUs (AMD EPYC).", "Our DFT code, r²SCAN single point with band energies (8 atoms, 245 k-points, bands at 4 k-points): 7 s on 4 vCPUs (AMD EPYC).", "Our DFT code, r²SCAN DFPT Γ-point phonons, permittivity and Born charges with their ground state (8 atoms, 5×5×5 k-mesh, further k-points of its own for the field's response): 16 s on 4 vCPUs (Intel Xeon 6975P-C).", "pydefect, finite-size charge corrections, 25 runs: 2 to 3 s each on 4 vCPUs (AMD EPYC), summing to 55 s.", "Its runs, timed or not, include those on the perfect crystal, and any on an element, but not those behind its hull of competing phases."]}}